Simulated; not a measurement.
{"formula": "Si", "space_group": "Fd-3m", "property": "the optical frequencies, with the atoms that move in each", "method": {"name": "lattice dynamics at Γ, starting from the crystal as relaxed in MS2", "program": "VASP 6.6.1", "run_in": "MS2", "as_run": ["VASP calculated the vibrations at Γ from displacements in MS2, for the relaxed crystal."], "in_general": "The harmonic frequencies at the zone centre of the primitive cell are calculated in the ground state's own method and magnetic order, for a metal or an insulator. They leave out the longitudinal shift, anharmonicity and the rest of the zone, so they can't show that a crystal is stable. Against 15 or more crystals' measurements, r²SCAN's and HSE06's highest frequency was typically 2 or 3% off, more if soft. Our DFT code gives the force constants, or VASP the forces on displaced atoms, from which our own scripts take them. The scripts impose the crystal's symmetry and the acoustic sum rule, and find the modes."}, "notes": ["VASP calculated the vibrations at Γ from displacements in MS2, for the relaxed crystal."], "structure": {"origin_choice": 2, "cell": {"a": 5.434}, "sites": [["Si", "8a", 0.125, 0.125, 0.125]], "relaxed_in": "MS2", "starting_structure": "a measured one from the Crystallography Open Database"}, "values": {"lowest_optical_vibration_at_Γ_in_cm⁻¹": 536, "highest_vibration_at_Γ_without_the_longitudinal_shift_in_cm⁻¹": 536}, "notes_on_the_results": {"notes": ["Optical vibrations at Γ in cm⁻¹: 536 (×3).", "The root mean square of all the frequencies at Γ, with the three acoustic ones as zero, is 379 cm⁻¹."]}, "run_times": {"this_calculation": ["VASP, MS2 forces in one displaced cell for Γ phonons (2 atoms, 6×6×6 k-mesh): 15 s on 16 vCPUs (AMD EPYC)."]}}